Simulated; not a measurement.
{"material": "amorphous Hf₉₁Si₉ oxide", "family": "optical oxide films and glasses", "design": {"base": "Hf", "second": "Si", "second_percent": 9, "third": null, "third_percent": 0, "fourth": null, "fourth_percent": 0}, "nominal_atomic_percent": {"Hf": 30.33, "O": 66.67, "Si": 3.0}, "method": "One cell of this glass, which learned potentials quenched from the melt and DFT then relaxed. One cell's values scatter about the glass's. Springs kept the hot anions from pairing. So fast a quench leaves more disorder than a real glass has, and the composition may really crystallise or unmix. VASP then calculated the cells in r²SCAN+rVV10 at one k-point, without spin. A cell counts as relaxed if no force is over 0.15 eV/Å. A learned potential proposes how the ions follow a strain or a field, and directions in which it slides are pinned. That can leave one cell's modulus a fifth too high. The moduli are Voigt's averages, an upper bound. Neighbours are counted within 1.32 times the cation's usual distance to its three nearest anions, and their means are over the cations. The mean bond length averages each kind of bond's median. The formation energy is from the elements' crystals and molecules, whose runs had their own cutoff and k-meshes, with no correction. The electrons' responses are plain r²SCAN's. The spectrum is of independent electrons on a finer mesh, with the empty bands raised by HSE06's shift. Tauc's line is fitted where α is 30,000 to 200,000 per cm, and no gap is given where it ends well below the cells' lowest transitions. The index is at 633 nm, from ε∞ in a finite field, with that spectrum's dispersion.", "check_against_measurements": {"summary": "Against measurements on dense films and bulk glasses of oxides and oxynitrides, this method's mean error, and its root-mean-square error in a change, were: density 1% low and 5% (45 cases); Young's modulus 18% low and 21% (29 cases); index 1% high and 3% (34 cases); dielectric constant κ 3% low and 37% (76 cases); Tauc gap 13% low and 23% (31 cases, and 1 with no value). Over amorphous materials of all sorts, they were 1% high and 2% for 50 bond lengths, and 1% high and 13% for 53 coordination numbers. No formation energy or thermal conductivity was compared.", "properties": {"density": {"bar": "met", "least_change_taken_as_resolved": "12%"}, "Young's modulus": {"bar": "missed, with an error in a change of 21% (23% among films), against a bar of 11% and 64% for predicting no change", "least_change_taken_as_resolved": "26%"}, "refractive index": {"bar": "missed, with an error in a change of 4.1% among films, against a bar of 3.5% and 19% for predicting no change", "least_change_taken_as_resolved": "7%"}, "dielectric constant κ": {"bar": "missed, with an error in a change of 37% (45% among films), against a bar of 15% and 90% for predicting no change", "least_change_taken_as_resolved": "57%"}, "Tauc gap": {"bar": "missed, with an error in a change of 23%, against a bar of 9% and 39% for predicting no change", "least_change_taken_as_resolved": "26%"}, "mean bond length": {"bar": "missed, with an error in a change of 2.7% among films, against a bar of 2% and 22% for predicting no change", "least_change_taken_as_resolved": "4%"}, "mean coordination number": {"bar": "missed, with an error in a change of 13% (15% among films), against a bar of 10% and 69% for predicting no change", "least_change_taken_as_resolved": "17%"}}}, "atoms_in_the_cell": {"Hf": 30, "O": 66, "Si": 3}, "density_g_per_cm3": 8.864, "youngs_modulus_gpa": 158.532, "mean_coordination": 6.242, "mean_bond_length_angstrom": 2.081, "formation_energy_ev_per_atom": -3.657, "static_dielectric_constant": 18.247, "refractive_index": 2.045, "tauc_gap_ev": 5.53, "bulk_modulus_gpa": 135.498, "shear_modulus_gpa": 60.74, "electronic_dielectric_constant": 4.067, "hse06_gap_between_levels_at_gamma_ev": 5.175, "failures": [], "structure_from_the_learned_potential": {"cubic_cell_side_angstrom": 10.701, "positions_angstrom": {"Hf": [[7.024, 1.267, 4.936], [7.823, 7.461, 0.614], [8.857, 2.558, 10.327], [4.46, 6.373, 4.71], [0.114, 9.227, 1.008], [0.055, 1.843, 2.133], [2.481, 9.22, 6.944], [2.091, 3.52, 0.131], [0.753, 0.698, 8.509], [2.034, 8.115, 3.779], [10.393, 10.077, 4.703], [7.955, 5.306, 5.788], [4.684, 7.247, 1.41], [0.007, 4.376, 7.926], [5.083, 4.016, 6.693], [1.015, 4.916, 3.392], [4.85, 0.843, 7.661], [4.187, 3.653, 2.845], [6.826, 5.305, 9.271], [10.047, 7.743, 8.537], [7.259, 8.423, 6.637], [7.933, 4.156, 2.613], [5.02, 9.508, 4.516], [10.025, 2.688, 5.254], [5.13, 8.504, 9.179], [3.06, 5.814, 8.41], [7.981, 10.22, 9.399], [2.524, 2.136, 5.49], [3.153, 0.102, 10.515], [5.755, 2.11, 0.504]], "O": [[9.33, 7.806, 1.972], [1.934, 0.88, 1.664], [9.755, 4.507, 6.144], [4.796, 1.292, 9.653], [1.767, 4.281, 8.984], [8.407, 5.98, 3.812], [0.147, 2.426, 7.24], [5.99, 7.779, 5.104], [7.383, 1.059, 10.562], [0.684, 9.319, 8.043], [8.965, 8.622, 4.482], [8.765, 9.258, 7.76], [7.828, 5.437, 1.139], [2.518, 6.078, 3.967], [7.029, 4.521, 7.419], [9.229, 4.122, 9.14], [0.515, 9.407, 3.056], [3.648, 2.485, 7.13], [3.689, 5.588, 6.52], [6.031, 5.133, 5.179], [1.237, 10.166, 10.332], [6.88, 3.497, 10.213], [6.147, 7.336, 7.882], [6.762, 8.988, 10.374], [9.012, 0.858, 5.299], [3.33, 7.756, 8.27], [8.651, 6.925, 6.671], [8.389, 6.675, 9.429], [0.19, 2.771, 0.342], [4.372, 0.651, 1.46], [0.645, 6.319, 7.838], [8.687, 2.614, 1.629], [9.549, 0.987, 9.174], [6.738, 10.141, 5.696], [2.892, 6.024, 10.634], [3.077, 10.004, 3.536], [6.092, 2.056, 6.525], [0.834, 5.339, 1.287], [4.037, 3.709, 4.862], [1.84, 7.812, 1.651], [1.694, 0.53, 6.652], [1.026, 8.873, 5.477], [6.22, 10.034, 8.176], [9.876, 0.247, 1.542], [1.293, 3.644, 5.099], [3.456, 1.759, 3.707], [0.483, 7.409, 10.309], [4.709, 5.542, 2.655], [5.704, 6.672, 10.37], [9.284, 8.964, 10.332], [4.161, 7.949, 3.241], [7.983, 3.216, 4.676], [0.556, 1.293, 4.167], [6.428, 7.793, 1.995], [0.152, 6.782, 3.805], [10.094, 3.628, 3.316], [2.125, 3.55, 2.345], [3.518, 10.169, 8.569], [6.127, 3.092, 2.407], [3.388, 8.098, 5.485], [4.033, 3.275, 0.711], [5.86, 0.418, 3.615], [4.028, 8.878, 0.215], [4.775, 4.753, 8.652], [2.137, 1.743, 9.646], [4.082, 10.504, 6.07]], "Si": [[1.504, 6.623, 0.575], [3.215, 0.604, 2.628], [9.334, 7.331, 3.544]]}}, "structure_relaxed_by_dft": {"cubic_cell_side_angstrom": 10.676, "positions_angstrom": {"Hf": [[6.98, 1.239, 4.949], [7.87, 7.437, 0.634], [8.87, 2.548, 10.288], [4.424, 6.289, 4.668], [0.095, 9.258, 1.063], [0.038, 1.856, 2.131], [2.462, 9.118, 6.881], [2.084, 3.49, 0.146], [0.875, 0.62, 8.455], [2.004, 8.075, 3.769], [10.528, 10.119, 4.918], [7.91, 5.254, 5.796], [4.688, 7.209, 1.405], [0.131, 4.352, 7.879], [5.012, 3.986, 6.688], [0.988, 4.932, 3.304], [4.736, 0.81, 7.664], [4.143, 3.589, 2.837], [6.852, 5.301, 9.19], [10.038, 7.697, 8.495], [7.36, 8.357, 6.498], [7.892, 4.136, 2.621], [4.999, 9.421, 4.533], [9.94, 2.73, 5.19], [5.299, 8.378, 9.175], [3.051, 5.901, 8.39], [8.016, 10.209, 9.355], [2.32, 2.21, 5.516], [3.115, 0.079, 10.536], [5.746, 2.131, 0.48]], "O": [[9.275, 7.9, 2.055], [1.885, 0.761, 1.705], [9.673, 4.423, 6.22], [4.74, 1.218, 9.666], [1.843, 4.352, 9.028], [8.356, 6.01, 3.862], [0.494, 2.452, 7.106], [5.998, 7.69, 5.078], [7.368, 1.092, 10.44], [0.648, 9.253, 7.999], [8.968, 8.61, 4.659], [8.734, 9.221, 7.723], [7.905, 5.428, 1.176], [2.507, 6.051, 3.866], [6.99, 4.413, 7.393], [9.304, 4.059, 9.048], [0.473, 9.462, 3.174], [3.54, 2.453, 7.1], [3.636, 5.594, 6.51], [5.986, 5.064, 5.181], [1.203, 10.128, 10.305], [6.886, 3.525, 10.195], [6.287, 7.241, 7.829], [6.839, 8.971, 10.373], [8.998, 0.874, 5.342], [3.461, 7.863, 8.231], [8.722, 6.829, 6.694], [8.428, 6.627, 9.425], [0.148, 2.823, 0.382], [4.323, 0.726, 1.512], [0.759, 6.305, 7.786], [8.619, 2.584, 1.627], [9.624, 0.996, 9.092], [6.714, 10.097, 5.705], [3.031, 6.263, 10.588], [3.073, 9.947, 3.584], [5.981, 2.019, 6.506], [1.006, 5.342, 1.21], [3.938, 3.782, 4.837], [1.789, 7.89, 1.644], [1.442, 0.332, 6.323], [1.012, 8.6, 5.507], [6.129, 10.012, 8.211], [9.814, 0.285, 1.479], [1.207, 3.771, 5.023], [3.35, 1.747, 3.79], [0.495, 7.382, 10.247], [4.694, 5.484, 2.617], [5.794, 6.655, 10.354], [9.307, 8.944, 10.297], [4.157, 7.911, 3.196], [7.923, 3.216, 4.676], [0.527, 1.381, 4.155], [6.441, 7.742, 1.99], [0.13, 6.763, 3.743], [10.002, 3.667, 3.28], [2.053, 3.429, 2.329], [3.033, 10.485, 8.432], [6.084, 3.051, 2.409], [3.41, 8.018, 5.425], [4.04, 3.319, 0.689], [5.779, 0.408, 3.654], [4.09, 8.913, 0.136], [4.764, 4.808, 8.614], [2.077, 1.786, 9.729], [4.059, 10.344, 6.13]], "Si": [[1.576, 6.697, 0.532], [3.183, 0.591, 2.693], [9.289, 7.371, 3.62]]}}, "run_times": ["melt and quench on the learned potential PET-MAD-S 1.6 (with VASP's single points, to correct its pressure), 6 runs (99 atoms): 4,457 to 7,037 s each on 4 vCPUs (AMD EPYC, Intel Xeon).", "r²SCAN+rVV10 relaxation in VASP, 6 runs (99 atoms): 257 to 619 s each on 16 vCPUs (AMD EPYC, Intel Xeon).", "r²SCAN response to a field in VASP, 4 runs (99 atoms): 782 to 2,155 s each on 16 vCPUs (AMD EPYC, Intel Xeon).", "r²SCAN+rVV10 force constants in VASP, 4 runs (99 atoms): 511 to 1,377 s each on 16 vCPUs (AMD EPYC, Intel Xeon).", "r²SCAN+rVV10 elastic constants in VASP, 5 runs (99 atoms): 797 to 1,665 s each on 16 vCPUs (AMD EPYC, Intel Xeon).", "HSE06 levels in VASP, 4 runs (99 atoms): 162 to 368 s each on 16 vCPUs (AMD EPYC, Intel Xeon).", "r²SCAN optical spectrum in VASP, 4 runs (99 atoms): 736 to 934 s each on 16 vCPUs (AMD EPYC).", "r²SCAN+rVV10 elastic constants in VASP, with no result: 864 s on 16 vCPUs (AMD EPYC)."]}